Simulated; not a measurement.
{"formula": "BaF2", "space_group": "Fm-3m", "property": "lattice thermal conductivity", "of": {"temperature_K": 600}, "method": {"name": "the phonons' Boltzmann equation with three-phonon, four-phonon and isotope scattering, and wave-like tunnelling between branches, on forces from r²SCAN", "program": "The DFT code, phono3py 4.13 and FourPhonon 1.3, with our own scripts for the force constants", "known_error": "In our tests near 300 K, some in PBEsol, crystals that were too anharmonic for this method or had imaginary modes came out at 0.3 to 4 times the measured value."}, "notes": ["Wavevectors q are in the reciprocal axes of the conventional cell.", "The remaining notes are on the crystal's structure and ground state.", "The gap of a halide in r²SCAN is typically 25 to 35% too narrow, by our tests."], "caution": "Some of these results are doubtful; see the notes after them.", "structure": {"cell": {"a": 6.194}, "sites": [["Ba", "4a", 0, 0, 0], ["F", "8c", 0.25, 0.25, 0.25]], "relaxed_in": "r²SCAN", "starting_structure": "a measured one from the Crystallography Open Database"}, "values": {"conductivity_W_per_m_K": null}, "measured": ["The measured thermal conductivity of the lattice is 6.8 W/(m K), at 300 K, on a crystal (quoted by Karimov et al., 2019).", "Defects scatter too, so a real sample's value tends to lie below a perfect crystal's."], "ground_state": {"method": "r²SCAN", "program": "dft", "energy_above_hull_meV_per_atom": 0, "magnetic_order": "none"}, "notes_on_the_results": {"notes": ["The conductivity isn't settled, since in displacements as large as thermal motion's at 600 K the cubic forces are 33.2% of the harmonic ones, and we trust force constants of the lattice at rest only up to 30%. Its phonons' widths are on average 6.3% of their frequencies. The fitted force constants give no imaginary phonon.", "The solution itself came to 3.67 W/(m K), as a mean over directions. That and the figures below may be far off, and count as no values. In our tests, crystals that were too anharmonic mostly came out at 0.4 to 0.9 times their measured conductivities, but CuI at 4 times. The force constants were fitted to the forces in 70 randomly displaced supercells, with Born charges found by perturbation theory with r²SCAN.", "The heat capacity is 2.05 MJ/(m³ K). In displacements as large as classical thermal motion's, the cubic forces are 33% of the harmonic ones. The strongest bonds set that figure, which says little of a loosely held atom. Over all the modes, most of which carry little heat, the phonons' widths are on average 6.3% of their frequencies. Four-phonon collisions make 15% of the scattering of those that carry the heat.", "Half of the heat is carried by phonons below 47 cm⁻¹, and nine tenths below 121, in a spectrum that reaches 340. Half is carried by free paths of over 23 nm, in modes that hold 1.1% of the heat capacity. Half is carried by phonons that are faster than 2.3 km/s, and half by those that live longer than 7.6 ps. These medians follow whichever modes still carry the heat, so more scattering can raise them.", "By frequency, in steps of 20 cm⁻¹ from zero, the shares of the heat are 11, 31, 17, 17, 10, 4, 2, 0, 1 and 3%, with 4% above 200. By branch, counted from the lowest at each wavevector, the first 6 carry 29, 31, 32, 2, 1 and 3%, and the other 3 together 2%.", "These are the 8 modes with the largest shares of the heat on this mesh of 4,913 wavevectors, each with its number of equivalent wavevectors, its frequency, speed and lifetime, and their joint share: branch 3 at q = (2/17, 0, 0), ×6, 28 cm⁻¹, 4.3 km/s, 74 ps, 5.7%; branch 3 at q = (1/17, 1/17, 1/17), ×8, 24 cm⁻¹, 4.4 km/s, 48 ps, 5.4%; branch 1 at q = (1/17, 1/17, 1/17), ×8, 12 cm⁻¹, 2.2 km/s, 140 ps, 4.2%; branch 2 at q = (1/17, 1/17, 1/17), ×8, 12 cm⁻¹, 2.2 km/s, 140 ps, 4.2%; branch 3 at q = (3/17, 1/17, 1/17), ×24, 45 cm⁻¹, 4.2 km/s, 14 ps, 3.2%; branch 1 at q = (2/17, 2/17, 0), ×12, 20 cm⁻¹, 2.2 km/s, 86 ps, 2.8%; branch 3 at q = (2/17, 2/17, 0), ×12, 39 cm⁻¹, 4.2 km/s, 18 ps, 2.2%; branch 2 at q = (3/17, 1/17, 1/17), ×24, 24 cm⁻¹, 2.3 km/s, 28 ps, 1.8%. The modes nearest Γ also stand for the longer waves that the mesh misses, so their shares, and those of the lowest frequencies, depend on the mesh.", "It would be 21% higher without four-phonon scattering, the same with one isotope of each element, and 2% lower by relaxation times, which treat every collision as resisting the flow. Tunnelling between modes gives 5% of it, or 0.17 W/(m K), which is left out of the shares of the heat above. Our own correction for the longest sound waves, which phono3py's mesh samples poorly, gives 10% of the conductivity. In grains of 100 nm, whose walls scatter every phonon, it is 2.57 W/(m K), or 70% as much. Of the heat in those grains, tunnelling aside, half is carried below 66 cm⁻¹ and nine tenths below 177, and the lowest three branches carry 89%. Tunnelling isn't calculated again for the mean values without four-phonon scattering, with one isotope of each element and in grains, but is held at 0.17 W/(m K).", "By the fitted force constants, the lowest optical mode at Γ is 185 cm⁻¹, with 78% of its kinetic energy on F and 22% on Ba; and the lowest mode of the waves that double the cell, at L, is 66 cm⁻¹, moving the atoms mostly across the wavevector, with 89% of its kinetic energy on Ba and 11% on F.", "At 600 K its phonons are strongly damped. Heat then also shifts their frequencies, which is left out, and can change the value by a third or more.", "A separate calculation of its harmonic spectrum, by frozen waves, found no imaginary mode at its own wavevectors."]}, "run_times": {"this_property": ["Drawing of randomly displaced supercells: 1 s on 4 vCPUs (AMD EPYC).", "r²SCAN single point, 74 runs: from 6 s (18 atoms, 2×2×2 k-mesh) to 20 s (30 atoms, 12 k-points) on 4 vCPUs (AMD EPYC), summing to 13 min.", "r²SCAN DFPT permittivity and Born charges with their ground state (3 atoms, 6×6×6 k-mesh, further k-points of its own for the field's response): 5 s on 4 vCPUs (AMD EPYC).", "phono3py and FourPhonon, phonon Boltzmann transport with three-phonon scattering and randomly sampled four-phonon processes, after a fit of force constants to given forces (3 atoms, 4,913 three-phonon q-points): 85 s on 16 vCPUs (Intel Xeon).", "Together these used 76 vCPU-minutes."]}}